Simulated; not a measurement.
{"property": "capture of carriers at a defect's level", "host": "rock-salt MgO", "formula": "MgO", "space_group": "Fm-3m", "defect": "an interstitial O", "symbol": "O_i", "level": "(0/-1)", "series": ["Capture at the levels of O_i in rock-salt MgO", "Capture at the (0/-1) level of O_i in rock-salt MgO, alone and with a neighbouring defect", "Capture at the (0/-1) level of interstitials in rock-salt MgO", "Capture at the (0/-1) level of interstitial O, in several hosts"], "method": "Every value is calculated by DFT, and not measured, in our plane-wave PAW DFT code. Each is under its method's name: the screened hybrid HSE06; DD-r²SCAN, which is r²SCAN with a share of 1/ε∞ = 0.333 of unscreened exact exchange; the middle-range hybrid HISS; or plain r²SCAN, whose gap is too narrow. The cell has 160 sites, on r²SCAN's lattice, with one mean-value k-point and smooth cutoffs centred on 510 eV (HSE06 and HISS) and 540 eV (DD-r²SCAN and r²SCAN). Each charge's start came from a search of many sites, shapes and spins in r²SCAN and HSE06. HSE06 relaxed those starts. To find two states that a downhill path joins, one charge's structure is then given the other charge and relaxed. Each method relaxed both states at those spins, and followed each along the line through the minima, with closed shells kept unpolarised. Lower electronic states were searched for at both minima's structures, and not at the other points. The points take a looser SCF tolerance than the default, which moved a test's energy by under 0.2 meV. Where the carrier leaves its orbital on the defect, the difference of the two curves is extended as a straight line. Levels have Kumagai and Oba's correction (Phys. Rev. B 89, 195205), and count from that method's own band edges. The ions beyond the cell are added, as a second vibration that a point charge displaces, to the relaxation energies, Huang–Rhys factors, light, barriers and cross-sections. Cross-sections follow Alkauskas, Yan and Van de Walle (Phys. Rev. B 90, 075202), on each method's anharmonic curves. All take HSE06's electron–phonon coupling with the bands within 26 meV of the edge, uncorrected for the cell's charge, and a point charge's Sommerfeld factor at HSE06's harmonic mean mass. That analysis is by our own code. There is no spin–orbit coupling, dispersion term, vibrational entropy or narrowing of the gap by vibrations.", "lab_check": {"result": "This kind missed most of the marks that were set before it was compared with measurements. Only its levels passed. The figures are HSE06's, mostly for Si, Ge and GaN, and no gate oxide or silicon nitride was checked.", "levels": "Passed in HSE06 and DD-r²SCAN, and missed in the other two. 55 of 57 were found, and missed by 0.13 eV on average (10% of the gap), and by up to 0.67. DD-r²SCAN's missed by 0.13, HISS's by 0.18 and r²SCAN's by 0.28. Differences within a host missed by 0.14 eV, which is 90% of their mean size, though those over 0.2 eV had the right sign in 93% of pairs. The only three in oxides (Ga₂O₃ and ZnO) were all about 0.4 eV too shallow (34 to 71% of their depth). HSE06's gaps of GaN and AlN are 8% too narrow, and the other hybrids' 5 to 16% too wide. Oxides' gaps may be further off.", "relaxation_energies": "Missed. 20 were too large by 0.17 eV on average (53% of the measured mean), as an offset and not a factor, and the other hybrids' were larger still. In GaN about 0.07 eV of that comes from how the measured ones are defined. Changes within a host were good to 28%, and those over 0.1 eV had the right sign in 96% of pairs. Ten phonon energies were 37% too low, largely as they leave out the ions beyond the cell.", "light": "Missed. All 16 energies were too low, by 0.45 eV on average (17%; DD-r²SCAN's missed by 12% and HISS's by 11%) and by up to 1.3 in ZnO, though changes over 0.2 eV within a host all had the right sign. Ten widths in GaN were within 11% on average, but their order was unreliable.", "cross_sections": "Missed badly. 30 of 44 got a value. The 16 that release under three times their relaxation energy were off by a median factor of 10, and by up to 10⁵. The other 14 were off by a median factor of about 6,000, and by up to 10¹⁰ or more, nearly all too low, as were all 7 at attractive centres.", "barriers": "Missed. The cross-sections' own had a value for only 11, which missed by 0.02 eV on average, or as much as their size. Of the 16 classical barriers on the curves, 8 were under 0.1 eV, and the rest were 0.12 to 2.3 eV. So a high barrier or a small cross-section here doesn't show that the real capture is slow."}, "known_error": "A random sample, of 69 levels of 25 defects, was repeated in HSE06 in a cell about twice as large, at one k-point. In gaps over 2 eV the levels moved by 0.3% of the gap on average, the relaxation energies by 1.5% of their mean and the barriers by 5% of theirs. In narrower gaps those were 1.3%, 7% and 27%, the last mostly in a few cases. Cross-sections typically moved under twofold, but at worst by over 10⁵ (in Ge). By the later, fuller set of those repeats, about one in nine distances between the minima, and one in seven Huang–Rhys factors, moved by 10% or more. Searching 26 crossings in all coordinates changed their barriers by about 20% of their mean, and lowered 5 by over 0.1 eV. In a small cell, VASP's HSE06 repeated 172 sums of the two relaxation energies to 0.3% of their mean in the wider gaps, and to 0.5% in the narrower. In one more it ended in another electronic state, and was 55% higher. A barrier that rests on an extended curve is rough. Searching 47 defects again, with three times the random moves, found a state that was over 0.1 eV lower at 5 of their 154 stable charges (3%), all in oxides.", "definitions": "Q is the mass-weighted distance along the straight line from the higher charge's minimum (x = 0) to the lower's (x = 1). A charge's relaxation energy is its energy at the other's structure above its own minimum. Its phonon energy is from the cell's curvature along Q about that minimum, and its Huang–Rhys factor counts the phonons in its relaxation. A barrier on the curves is the least classical energy at which the two states meet, with the carrier at its band's edge. Tunnelling or a crossing off the line can make a real activation energy far lower, and a repulsive centre's field adds to it. Marcus's is (released − λ)²/4λ, for the mean relaxation energy λ, where the two are within twofold. A capture is inverted if it releases more than the final charge's relaxation energy. Light's energies are vertical ones, between the level and that band's edge. They're given where they lie in the gap and both charges keep the carrier on the defect, and don't show that it glows. A width is at half height, for a Gaussian. It takes one vibration along the line for all those in the cell, and so is narrower than they would give wherever soft and stiff ones both take part. A cross-section is for direct capture by many phonons alone, into one final structure, and is the coefficient over √(3kT/m), with the density-of-states mass. It leaves out capture through excited or hydrogen-like states, other vibrations, Auger capture and light, so a real one can be far larger. The carrier is taken to be in its band, though many oxides trap holes by themselves. A host's atom between the sites, with an empty site beside it, has sometimes just swung aside by about 1 Å, with its bonds whole. A small v is a vacancy.", "notes_with_values_in_HSE06_unless_they_name_another_method": ["Some of these results are doubtful; see the notes after them."], "band_gap_eV": {"HSE06": 6.54, "DD-r²SCAN": 8.62, "HISS": 7.81, "r²SCAN": 5.69}, "level_above_valence_band_eV": {"HSE06": 5.2, "DD-r²SCAN": 6.22, "HISS": 5.92, "r²SCAN": 4.23}, "distance_between_the_minima_u½Å": {"HSE06": 1.92, "DD-r²SCAN": 1.92, "HISS": 1.93, "r²SCAN": 1.89}, "longest_move_of_an_atom_Å": {"HSE06": 0.24, "DD-r²SCAN": 0.24, "HISS": 0.24, "r²SCAN": 0.24}, "part_of_each_relaxation_energy_from_ions_beyond_the_cell_eV": 0.42, "states": [{"charge": 0, "net_spin_μB": 0, "structure_in_HSE06": "One O lies 0.70 Å from a 6-fold site of O, with 1 O at 1.40 Å and 3 Mg at 1.93 Å.", "relaxation_energy_eV": {"HSE06": 3.13, "DD-r²SCAN": 3.41, "HISS": 3.52, "r²SCAN": 2.69}, "phonon_energy_meV": {"HSE06": 112, "DD-r²SCAN": 116, "HISS": 119, "r²SCAN": 104}, "Huang_Rhys_factor": {"HSE06": 29.0, "DD-r²SCAN": 31.0, "HISS": 31.0, "r²SCAN": 26.0}}, {"charge": -1, "net_spin_μB": 1, "structure_in_HSE06": "One O lies 0.94 Å from a 6-fold site of O, with 3 Mg at 1.85 Å and 1 O at 1.88 Å. Of the host's other atoms, these have drawn apart: Mg–O from 2.10 to 2.86 Å, Mg–O from 2.10 to 2.87 Å and Mg–O from 2.10 to 2.87 Å.", "relaxation_is_a_rough_one_from_an_extended_curve_in": "HSE06, DD-r²SCAN, HISS and r²SCAN", "relaxation_energy_eV": {"HSE06": 3.54, "DD-r²SCAN": 4.44, "HISS": 4.53, "r²SCAN": 3.25}, "phonon_energy_meV": {"HSE06": 75, "DD-r²SCAN": 77, "HISS": 78, "r²SCAN": 73}, "Huang_Rhys_factor": {"HSE06": 47.0, "DD-r²SCAN": 57.0, "HISS": 58.0, "r²SCAN": 43.0}}], "electron_capture": {"reaction": "O_i(0) + e⁻ → O_i(-1)", "centre": "neutral", "energy_released_eV": {"HSE06": 1.34, "DD-r²SCAN": 2.4, "HISS": 1.89, "r²SCAN": 1.46}, "barrier_rests_on_an_extended_curve_in": "HSE06, DD-r²SCAN and r²SCAN", "barrier_on_the_curves_eV": {"HSE06": "0.2 to 0.4, by where the extension begins", "r²SCAN": "0.1 to 0.3, by where the extension begins"}, "Marcus's_barrier_eV": {"HSE06": 0.3, "DD-r²SCAN": 0.15, "HISS": 0.28, "r²SCAN": 0.19}, "absorbed_light_that_frees_the_carrier_eV": {"HSE06": 4.47, "DD-r²SCAN": 5.81, "HISS": 5.41, "r²SCAN": 4.15}, "doubts_on_the_cross_section": "The coupling along the line is very weak, as it is where symmetry forbids it, so other vibrations, or a band just past the edge, may carry the capture.", "direct_multiphonon_cross_section_at_300_K_cm²": {"DD-r²SCAN": 1.2e-21, "HISS": 2.6e-23}, "its_range_among_the_hybrids_in_decades": 1.7, "in_HSE06": {"coupling_eV_per_u½Å": 0.0004, "coupling_taken_at": "O_i(-1)", "Sommerfeld_factor_at_300_K": 1.0}}, "hole_capture": {"reaction": "O_i(-1) + h⁺ → O_i(0)", "centre": "attractive", "energy_released_eV": {"HSE06": 5.2, "DD-r²SCAN": 6.22, "HISS": 5.92, "r²SCAN": 4.23}, "barrier_on_the_curves_eV": {"DD-r²SCAN": "not found, as the level stops moving"}, "Marcus's_barrier_eV": {"HSE06": 0.26, "DD-r²SCAN": 0.34, "HISS": 0.22, "r²SCAN": 0.13}, "emitted_light_eV": {"HSE06": 2.07, "DD-r²SCAN": 2.81, "HISS": 2.4, "r²SCAN": 1.54}, "its_width_at_0_K_eV": {"HSE06": 0.9, "DD-r²SCAN": 0.98, "HISS": 0.99, "r²SCAN": 0.8}, "doubts_on_the_cross_section": "An attractive centre often captures much faster through its hydrogen-like states.", "direct_multiphonon_cross_section_at_300_K_cm²": {"HSE06": 1.6e-19, "HISS": 3e-20, "r²SCAN": 6.8e-18}, "its_range_among_the_hybrids_in_decades": 0.7, "in_HSE06": {"coupling_eV_per_u½Å": 0.068, "coupling_taken_at": "O_i(-1)", "Sommerfeld_factor_at_300_K": 15.0, "coefficient_at_300_K_cm³_per_s": 1.2e-12, "cross_section_cm²": {"150 K": 1.5e-19, "450 K": 4.3e-19}, "its_activation_energy_near_300_K_eV": 0.04}}, "agreement_between_methods": {"the_level_lies": {"in the gap's upper half": "HSE06, DD-r²SCAN, HISS and r²SCAN"}, "the_electron's_capture_is": {"not inverted": "HSE06, DD-r²SCAN, HISS and r²SCAN"}, "the_hole's_capture_is": {"inverted": "HSE06, DD-r²SCAN, HISS and r²SCAN"}, "range_of_λ_among_the_hybrids_as_percent_of_its_mean": 18}, "atoms_in_HSE06": {"orbital_that_takes_the_carrier": "By Löwdin's projections at x = 0.5 and one k-point, which can make like atoms differ, it has 44% on O2 (mostly p) and 44% on O1 (mostly p), and 0% on the half of the atoms that is furthest from the defect.", "bonds_and_near_distances_that_change_most_Å_from_0_to_-1": ["O1–O2 1.397 → 1.877", "O7–Mg4 2.165 → 2.250", "Mg1–O5 2.165 → 2.250", "Mg6–O6 2.164 → 2.248", "Mg3–O3 2.163 → 2.247", "Mg2–O3 2.164 → 2.246"], "columns": "atom | place at x = 0, in Å from the defect's middle | move to x = 1, in Å | moments at x = 0 and 1, in μB | Bader charges likewise", "nearest_atoms": ["O1 | 0.00 0.00 0.00 | 0.14 -0.14 -0.14 | 0.00 0.44 | -0.90 -1.30", "O2 | -0.81 0.81 0.81 | -0.14 0.14 0.14 | 0.00 0.44 | -0.90 -1.30", "Mg1 | 1.85 0.39 0.39 | -0.03 0.02 0.02 | 0.00 0.01 | 1.74 1.74", "Mg2 | -0.39 0.39 -1.85 | -0.02 0.02 0.03 | 0.00 0.01 | 1.74 1.73", "Mg3 | -0.39 -1.85 0.39 | -0.02 0.03 0.02 | 0.00 0.01 | 1.74 1.74", "O3 | -0.40 -1.78 -1.78 | -0.04 -0.06 -0.06 | 0.00 0.01 | -1.73 -1.73", "O4 | 1.78 -1.78 0.40 | 0.06 -0.06 0.04 | 0.00 0.01 | -1.73 -1.73", "O5 | 1.78 0.40 -1.78 | 0.06 0.04 -0.06 | 0.00 0.01 | -1.73 -1.73", "Mg4 | -2.65 0.42 0.42 | 0.03 -0.02 -0.02 | 0.00 0.01 | 1.74 1.74", "Mg5 | -0.42 0.42 2.65 | 0.02 -0.02 -0.03 | 0.00 0.01 | 1.74 1.73", "Mg6 | -0.42 2.65 0.42 | 0.02 -0.03 -0.02 | 0.00 0.01 | 1.74 1.74", "O6 | -0.41 2.58 2.58 | 0.04 0.06 0.06 | 0.00 0.01 | -1.73 -1.73", "O7 | -2.58 0.41 2.58 | -0.06 -0.04 0.06 | 0.00 0.01 | -1.73 -1.73"]}, "curves_in_HSE06": {"columns": "x | Q in u½Å | the cell's energy in eV above its own minimum, of O_i(0) | of O_i(-1). Brackets mark a point that the curve leaves out, as one charge's electrons are changing their state there or before it, and a dash one that wasn't obtained.", "points": ["-0.55 | -1.06 | 2.653 | (4.578)", "-0.43 | -0.83 | 1.443 | (3.373)", "-0.30 | -0.58 | 0.633 | (2.569)", "-0.19 | -0.36 | 0.216 | (2.156)", "0.00 | 0.00 | 0.000 | (1.945)", "0.25 | 0.48 | 0.276 | (1.905)", "0.50 | 0.96 | 0.930 | 0.773", "0.75 | 1.44 | 1.777 | 0.171", "1.00 | 1.92 | 2.706 | 0.000", "1.22 | 2.34 | 3.540 | 0.107", "1.53 | 2.94 | 4.710 | 0.550", "1.89 | 3.62 | 6.011 | 1.346", "2.31 | 4.43 | 7.515 | 2.552"]}, "host_crystal": {"primitive_cell_Å": ["2.1019 -2.1019 0.0000", "-2.1019 0.0000 -2.1019", "2.1019 2.1019 0.0000"], "supercell_matrix": [[1, 4, 5], [-1, -2, 3], [3, -2, -1]], "nearest_image_Å": 12.6, "means_over_directions_in_r²SCAN": {"optical_permittivity": 3.01, "static_permittivity": 9.8, "mean_longitudinal_optical_phonon_meV": 89}, "masses_of_one_band_and_valley_in_HSE06": {"electron": {"density_of_states": 0.36, "harmonic_mean": 0.36}, "hole": {"density_of_states": 2.3, "harmonic_mean": 0.86}}}, "notes_on_the_results": {"notes_with_values_in_HSE06_unless_they_name_another_method": ["At the other charge's structure O_i(0) has a lower electronic state than the one whose values are given: by 0.15 eV in DD-r²SCAN (net spin 0 μB) and 0.07 eV in HISS (net spin 0 μB).", "O_i(-1) is never the lowest charge (a negative U), by at least 0.22 eV: 0 and -2 are equal at 4.98 eV from the valence band's edge.", "In DD-r²SCAN the level stops moving along the line before it reaches the valence band. An excited state, which an extended curve may follow, or other motions could still take it there, so this doesn't show that holes are captured slowly."]}, "run_times": ["HSE06 relaxation and search for lower electronic states in our DFT code, 3 runs (161 atoms): 16 to 24 s each on one H100.", "HSE06 in our DFT code: both charges' relaxations, the points of both curves, and the searches for lower electronic states (161 atoms): 152 s on one H100.", "HSE06 relaxation of the perfect supercell, and band edges in the primitive cell, in our DFT code (160 atoms): 14 s on one H200.", "HSE06 electron–phonon couplings with the band edges in our DFT code (161 atoms): 73 s on one H100.", "DD-r²SCAN in our DFT code: both charges' relaxations, the points of both curves, and the searches for lower electronic states (161 atoms): 273 s on one H100.", "DD-r²SCAN relaxation of the perfect supercell, and band edges in the primitive cell, in our DFT code (160 atoms): 20 s on one H200.", "HISS in our DFT code: both charges' relaxations, the points of both curves, and the searches for lower electronic states (161 atoms): 204 s on one H100.", "HISS relaxation of the perfect supercell, and band edges in the primitive cell, in our DFT code (160 atoms): 35 s on one H200.", "r²SCAN in our DFT code: both charges' relaxations, the points of both curves, and the searches for lower electronic states (161 atoms): 836 s on 32 vCPUs (AMD EPYC 9755).", "r²SCAN relaxation of the perfect supercell, and band edges in the primitive cell, in our DFT code (160 atoms): 13 s on 32 vCPUs (AMD EPYC)."]}